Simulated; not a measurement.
{"formula": "ZnNpO4", "space_group": "Cmmm", "property": "orbital make-up of the electronic states", "method": {"name": "r²SCAN+U (U = 1 eV on Np), with Löwdin's projections of the states", "program": "dft", "known_error": "We haven't tested it with a U on an f shell, and without a U another choice of orbitals often changes a share by 10 to 60% of itself, and typically moves a centre by 0.1 eV, or by 0.3 for an early metal's d and 0.7 for a metal's p."}, "notes": ["The DFT code projects the states on free atoms' orbitals, made orthogonal by Löwdin's method, and our own script averages over energy, so counts and shares are approximate.", "A shell's centre is the mean energy of the middle 80% of its filled states, over all its element's atoms, and its marks are the means around their 10% and 90% points. Its count includes its share of the bonds, so a formally empty shell has one too.", "What a shell has below the lowest energy that is counted, as in the 2s bands of N, O and F, is left out, so its count can be short.", "In our tests against measurement (in arXiv:1505.05245 and arXiv:2007.11150), r²SCAN put the d states of Zn and Cd 1.6 to 3.2 eV too high.", "Energies are from the valence-band top, and states are counted down to −12 eV, or −17 for Zn 3d. A shell may have gaps between its marks, so its centre is a mean and needn't be a level. Weight in a distant band can pull a mark far out, and the centre too.", "The U lowers the filled states of the shell that it acts on and raises the empty ones, so these figures depend on its size.", "In reality the 5f states of Np are much changed by spin–orbit coupling and by correlation, which are left out, so their figures are only a rough guide.", "The shares of the highest filled and the lowest empty state are means over any states that are degenerate with them. Those within 0.3 eV can differ, since a flatter band nearby can outweigh that state.", "The rest of the states lies in shells that aren't named, such as most elements' outer s, or in no orbital, as between the atoms. Most metals' empty p shells aren't projected on, so their neighbours' counts and shares take in part of that weight.", "The d shell of Np is wide enough to take in part of the neighbours' states, so its weight in the filled states can be too high.", "The remaining notes are on the crystal's structure and ground state.", "The ground state's moments on neptunium are the spins alone, without the orbital moments that spin–orbit coupling brings. The real moments on neptunium, and their order, may be quite different, or they may vanish.", "With spin–orbit coupling a gap in r²SCAN+U is usually too narrow, so it needn't be nearer the real one than the gap without.", "r²SCAN+U can choose the wrong magnetic order, or give one to a crystal that really has none."], "caution": "The crystal's structure or ground state is in some doubt; see the notes after the results.", "structure": {"cell": {"a": 6.525, "b": 6.493, "c": 3.491}, "sites": [["Zn", "2a", 0, 0, 0], ["Np", "2c", 0.5, 0, 0.5], ["O", "4h", 0.2079, 0, 0.5], ["O", "4i", 0, 0.3017, 0]], "relaxed_in": "r²SCAN+U (U = 1 eV on Np)", "starting_structure": "a calculated one, made by putting other elements into a structure from the Materials Project or the Crystallography Open Database and relaxing it with the learned potential PET-OMat"}, "values": {"filled_shells": {"Zn 3d": {"electrons_per_atom": 9.9, "centre_eV": -4.63, "lower_mark_eV": -5.4, "upper_mark_eV": -2.5}, "Np 6d": {"electrons_per_atom": 1.6, "centre_eV": -3.58, "lower_mark_eV": -5.3, "upper_mark_eV": -1.7}, "Np 5f": {"electrons_per_atom": 3.6, "centre_eV": -1.53, "lower_mark_eV": -3.5, "upper_mark_eV": -0.3}, "O 2p": {"electrons_per_atom": 4.6, "centre_eV": -2.55, "lower_mark_eV": -5.0, "upper_mark_eV": -0.7}}, "shares_within_0.3_eV_of_the_valence_band_top_percent": {"O 2p": 56, "Np 5f": 34, "Zn 3d": 5, "Np 6d": 1, "the rest": 4}, "shares_within_0.3_eV_of_the_conduction_band_bottom_percent": {"Np 5f": 88, "O 2p": 9, "Np 6d": 1, "the rest": 3}, "shares_of_the_highest_filled_state_percent": {"O 2p": 62, "Np 5f": 31, "Zn 3d": 1, "the rest": 6}, "shares_of_the_lowest_empty_state_percent": {"Np 5f": 92, "O 2p": 4, "the rest": 4}}, "ground_state": {"method": "r²SCAN+U", "program": "dft", "energy_above_hull_meV_per_atom": 0, "magnetic_order": "antiferromagnetic"}, "notes_on_the_results": {"notes": ["The remaining notes are on the crystal's structure and ground state.", "The electrons with a U may settle in several states, and this is the lowest that a search found in this cell."]}, "run_times": {"this_property": ["r²SCAN+U single point with density of states (12 atoms, 150 k-points, 1,200-point k-mesh for the density of states, spin-polarised): 58 s on 16 vCPUs (Intel Xeon)."]}}